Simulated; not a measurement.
{"formula": "PdSeO3", "space_group": "P2_1/m", "property": "point defect", "of": {"defect": "Pd vacancy"}, "method": {"name": "HSE06 supercell at one k-point, with the atoms held where r²SCAN+rVV10 left them after a search in PBEsol, and corrected for its size", "program": "VASP 6.6.1, with our DFT code for the band gap and the permittivities, and pydefect 0.10.1 for the correction", "known_error": "This sort of defect wasn't checked systematically, but donors' levels deeper than 0.1 eV were 0.3 eV from measured ones on average, and anion vacancies' 0.5 eV; it binds localised holes less deeply than our study in r²SCAN, by up to 2 eV in the widest gaps."}, "notes": ["Charges from +2 to −2 were calculated, in a supercell of 60 atoms whose images lie 9.9 Å apart. There, at one mean-value k-point, away from Γ, VASP relaxed 20 defect structures with PBEsol, and then, with r²SCAN+rVV10, the best at each charge that the defect held. A relaxation stops, often at its first step in the second functional, once it is predicted to gain under 4 meV more in the first or 8 meV in the second, and that gain is counted. One that runs out of steps may have up to 50 meV left. The size correction (after Kumagai and Oba) uses a static permittivity of 5.1 to 7.5 by axis.", "At a charge of 0 or above, the vacancy's holes can bond the anions around it in many ways. So further starting structures brought those anions together, or moved one towards the empty site. The most promising new structures, if any, were also relaxed in r²SCAN+rVV10, and count where it finds them clearly lower. A still lower one isn't ruled out.", "In such a compound of Pd, HSE06's gap may be too wide as well as too narrow, and the levels' depths err with it.", "The remaining notes are on the crystal's structure and ground state.", "In our tests on compounds of Rh, Ir, Pd, Pt or Au with oxygen or a halogen, the gap in r²SCAN+rVV10 was typically 30 to 50% narrower than HSE06's, which may itself be too wide."], "caution": "Some of these results are doubtful; see the notes after them.", "values": {"host_band_gap_eV": 2.84, "stable_charges": [0, -1, -2], "transition_levels": [{"charges": "0/-1", "above_valence_band_eV": null, "below_conduction_band_eV": null}, {"charges": "-1/-2", "above_valence_band_eV": 0.83, "below_conduction_band_eV": 2.01}]}, "structure": {"cell": {"a": 3.87, "b": 6.385, "c": 6.112, "beta": 96.4}, "sites": [["Pd", "2a", 0, 0, 0], ["Se", "2e", 0.4376, 0.25, 0.6696], ["O", "2e", 0.2926, 0.25, 0.9411], ["O", "4f", 0.2966, 0.5395, 0.2901]], "relaxed_in": "r²SCAN+rVV10", "starting_structure": "a measured one from the Crystallography Open Database"}, "ground_state": {"method": "r²SCAN+rVV10", "program": "our DFT code", "energy_above_hull_meV_per_atom": 5, "magnetic_order": "none"}, "notes_on_the_results": {"notes": ["VASP then ran HSE06 on three of the defect's structures and on the perfect cell, with the atoms held. Those are the states that were stable in r²SCAN or might become so, and the hybrid hasn't tested any other charge. The valence-band top is the perfect cell's highest level, moved by r²SCAN's step from its k-point to the true top, and the gap of 2.8 eV is HSE06's by our DFT code.", "A carrier that is widely spread in r²SCAN isn't shown to be localised in the hybrid. In so small a cell its exchange with itself and the size correction then make its level too deep, so that isn't settled. In our tests such acceptors came out 0.15 to 0.35 eV deeper than measured.", "As the Fermi level rises through the gap, the defect's charge goes from 0 to −1, then −2. (0/−1) isn't settled, and came out 0.27 eV above the valence-band top and 2.57 eV below the conduction-band bottom. (−1/−2) lies 0.83 eV above the valence-band top and 2.01 eV below the conduction-band bottom. No positive state was found to be stable in the gap.", "Counting from the valence-band top, the study from r²SCAN+rVV10's energies, in the same gap, has (0/−1) not settled; (−1/−2) at 1.08 eV. That study's energy at a charge of −1 isn't plain r²SCAN's, whose self-interaction tends to spread a carrier. The trapped hole's energy is taken from its orbital, as calculated in the same structure without that carrier.", "At a charge of −2, its 4 nearest O (at first 2.02 Å away) move about 0.15 Å outwards. At a charge of −1, with one unpaired electron and 55% of the atoms' spin on one Pd and one O, its 4 nearest O (at first 2.02 Å away) move by 0.1 to 0.3 Å outwards. At a charge of 0, its 4 nearest O (at first 2.02 Å away) move by up to 0.1 Å outwards and 0.3 Å inwards, and two O have formed a bond of 1.51 Å.", "At a charge of 0, HSE06 leaves a force of 1.2 eV/Å, net of any in the perfect cell, on an atom, so that state might gain up to some tenths of an eV by relaxing. At a charge of −1 a carrier has a wide orbital, which in so small a cell gains up to 0.15 eV too much by exchange with itself, so it may be bound that much less. With self-interaction taken out, the study in r²SCAN traps a hole 1.08 eV from the valence-band top, at a charge of −1. Methods can differ by half an eV or more on such a carrier, even on one structure."]}, "run_times": {"this_property": ["Our DFT code, r²SCAN single point, 2 runs (10 atoms): 4 s (60 k-points) and 9 s (240 k-points) on 4 vCPUs (Intel Xeon 6975P-C).", "Our DFT code, r²SCAN single point with band energies, 4 runs (10 atoms): from 6 s (60 k-points, bands at 29 k-points) to 31 s (60 k-points, bands at 144 k-points) on 4 vCPUs (Intel Xeon), summing to 61 s.", "Our DFT code, HSE06 single point with band energies (10 atoms, 112 k-points, bands at 3 k-points): 76 s on 16 vCPUs (AMD EPYC).", "Our DFT code, r²SCAN DFPT Γ-point phonons, permittivity and Born charges with their ground state (10 atoms, 108 k-points, further k-points of its own for the field's response): 64 s on 4 vCPUs (AMD EPYC 9R45).", "pydefect, finite-size charge corrections, 24 runs: 2 to 5 s each on 4 vCPUs, summing to 65 s.", "Its runs, timed or not, include those on the perfect crystal, and the semilocal search for the defect's structures."]}}